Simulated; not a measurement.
{"step": "CH3C(CH3)OH* → CH3C(CH3)O* + H*", "face": "Cu(111)", "about": "Part of a network of reactions for the thermal atomic layer deposition of Cu on itself. The slab was cut from the crystal at rev-vdW-DF2's lattice (a = 3.608 Å), and is 6.2 Å thick, with its lowest 50% of atoms held. In rev-vdW-DF2's tests of this slab with Cl, CO and an adatom, a finer k-mesh than the energies' moved an energy of adsorption by up to 0.02 eV (1.4%), a wider cell (where the site was the same) by 0.03 eV (2.2%), and more held layers by 0.04 eV (3.0%), where the percentages are of those energies' mean size.", "method": "Plane-wave PAW DFT in our DFT code. rev-vdW-DF2 made the structures and vibrations, from starts that learned potentials proposed, and r²SCAN+rVV10, optB88-vdW and RPBE are single points on those structures. optB88-vdW is close kin to rev-vdW-DF2, so their agreement shows little, and RPBE has no dispersion, so it binds large fragments too weakly. A star marks what is adsorbed. Each fragment is alone in its cell on a clean face, where a film that grows is crowded and rough. Energies are electronic, with no zero-point energy unless they say so. The slab is Cu64, with its lowest 32 atoms held, in a cell of 0.90 nm² by 25 Å, with a dipole correction. Its k-mesh is 2×2 shifted for structures and 4×4 shifted for energies, which are extrapolated from a Gaussian smearing of 0.2 eV. Each energy had a search for lower electronic states. rev-vdW-DF2's also tested for a magnet, and the other methods have spin only where it found one. Wavenumbers are with the slab held still, so by the reduced mass the stretch of a bond to one of its atoms is too low, by up to about half where that atom is much the lighter. Reactants and products are each at their lowest found, and apart, from runs that aren't among those timed here. Atoms count as bonded within 1.22 times the sum of their covalent radii plus 0.1 Å, and hollows of different stacking aren't told apart.", "search": "The learned potential PET-MAD began 18 scans and 40 guesses with the bonds half made, and refined the lowest, which it also tried at 24 other places. Another learned potential climbed from 32 copies of the lowest tops. DFT tried 3 of the lowest paths, and a lower one may exist. Moves between sites and conformers are taken to be faster than the step. One calculator jumped between all these structures, which is the likely cause of any warning on its trajectory's energy.", "known_errors": ["Against 15 barriers of small molecules on Ru, Rh, Ir and NiAl, derived from measurements (three are those of functionals that match molecular beams, one of them RPBE), the mean absolute error was 0.41 eV (46% of the mean size) in rev-vdW-DF2, 0.50 (55%) in r²SCAN+rVV10, 0.35 (39%) in optB88-vdW and 0.16 (18%) in RPBE. On average rev-vdW-DF2 put the 7 from the gas 0.56 eV (77%) too low, the 5 splittings on the surface 0.29 eV (31%) too low and the 3 recombinations 0.28 eV (22%) too high. In rev-vdW-DF2, 29 differences between them of over 0.2 eV (0.87 on average) were 58% off, and 86% had the right sign. So rev-vdW-DF2 missed our pass mark (0.2 eV and 25%, with differences under 50% off and 85% right in sign). RPBE met it. Trends between faces are barely tested. No measured case had a halogen, a precursor or a large ligand, or was on Mo or a silicide.", "A random 162 steps were searched again on PET-MAD alone, about three times as hard and from another seed. In rev-vdW-DF2 its top was over 0.1 eV lower (about 14% of a typical barrier) in 24, and that much higher in 11. Only 10 of the lower ones were converged saddles that lead to the products, and those were at most 0.5 eV lower.", "As a test of the program alone, VASP made r²SCAN+rVV10 single points on the same structures for 1099 steps of smaller fragments without spin. Its barriers differed from our DFT code's by a mean 0.004 eV (0.6% of their mean size), and by at most 0.03."], "outcome": "The top is a saddle that was converged on DFT's forces, with a negative curvature along its mode. DFT relaxations from its two sides gave the structures before and after it. Those could stop at 0.05 eV/Å, so either may be a shelf and no true minimum.", "top_above_the_reactants_eV": {"rev-vdW-DF2": 0.4, "r²SCAN+rVV10": 0.59, "optB88-vdW": 0.44, "RPBE": 0.07, "range": "0.52 eV, 139% of their mean size (0.19 eV without RPBE)"}, "reaction_energy_eV": {"rev-vdW-DF2": -0.54, "r²SCAN+rVV10": -0.59, "optB88-vdW": -0.54, "RPBE": -0.88, "range": "0.34 eV, 53% of their mean size (0.05 eV without RPBE)", "signs": "agree"}, "rates": {"about": "By transition-state theory, at kT/h over the highest in free energy of the top and the two sides, with no tunnelling, diffusion or count of equivalent paths. Where two fragments meet, a constant is per site, and is to be multiplied by both coverages. The adsorbate's atoms vibrate harmonically on a rigid slab, with imaginary modes and those under 50 cm⁻¹ raised to that, which understates the entropy of what is loosely bound.", "°C": [200, 300, 400], "forward": {"rev-vdW-DF2_zero_point_change_to_the_top_eV": -0.23, "rev-vdW-DF2_prefactor_over_the_top_at_300_°C_per_s": "1.7e+14", "log10_rate_constant_per_s": {"rev-vdW-DF2": [12.3, 12.7, 13.1], "r²SCAN+rVV10": [10.3, 11.1, 11.7], "optB88-vdW": [11.9, 12.4, 12.8], "RPBE": [13.0, 13.1, 13.1], "range": [2.7, 2.0, 1.4], "range_without_RPBE": [2.0, 1.6, 1.4]}}, "backward": {"rev-vdW-DF2_zero_point_change_to_the_top_eV": -0.1, "rev-vdW-DF2_prefactor_over_the_top_at_300_°C_per_s": "8.9e+12", "log10_rate_constant_per_s": {"rev-vdW-DF2": [3.9, 5.6, 6.7], "r²SCAN+rVV10": [1.4, 3.4, 4.9], "optB88-vdW": [3.6, 5.3, 6.5], "RPBE": [1.0, 2.9, 4.3], "range": [2.9, 2.7, 2.4], "range_without_RPBE": [2.5, 2.2, 1.8]}}}, "in_rev-vdW-DF2": {"apart": {"CH3C(CH3)OH*": "C to 1 Cu; O to 1 Cu", "CH3C(CH3)O*": "O to 1 Cu", "H*": "H to 3 Cu"}, "along_the_path": {"before": {"eV_against_the_top_on_the_structures_mesh": -0.2, "parting_O10–H11_Å": 1.0, "bonded": "no bond to the slab"}, "top": {"eV_against_the_top_on_the_structures_mesh": 0.0, "parting_O10–H11_Å": 1.26, "bonded": "no bond to the slab"}, "after": {"eV_against_the_top_on_the_structures_mesh": -0.92, "parting_O10–H11_Å": 3.58, "bonded": "O to 1 Cu; H to 3 Cu"}}, "at_the_top": {"bonds_to_the_slab_Å": "none, and the nearest contact is 1.94 Å", "own_bonds_Å": {"C1–C5": 1.47, "C5–C6": 1.49, "C5–O10": 1.27}, "bader_charge_e": 0.2, "bader_charges_e": {"C1": -0.02, "C5": 0.79, "C6": -0.0, "O10": -1.07}, "work_function_eV": {"clean": 5.02, "with_it": 3.77}, "largest_move_of_a_slab_atom_Å": 0.06, "wavenumbers_cm-1": "1137i 31 42 49 75 106 148 170 193 393 443 487 644 801 808 864 947 1032 1038 1245 1303 1326 1356 1380 1422 1435 1517 2600 2812 3000 3004 3066 3070", "structure_Å": "C1 0.00 0.00 3.28; H2 -0.84 -0.71 3.34; H3 0.45 -0.15 2.25; H4 0.78 -0.23 4.01; C5 -0.45 1.40 3.32; C6 0.44 2.47 3.85; H7 1.00 2.15 4.74; H8 -0.11 3.40 4.03; H9 1.18 2.68 3.04; O10 -1.49 1.76 2.69; H11 -1.69 1.26 1.55"}}, "run_times": ["a search for a fragment's poses with the learned potential PET-MAD (75 atoms): 481 s on 16 vCPUs (AMD EPYC).", "a search for a step's saddles with the learned potential PET-MAD (75 atoms): 1,785 s on 16 vCPUs (Intel Xeon).", "rev-vdW-DF2 search for a saddle and its ends in our DFT code, with the learned potential PET-MAD choosing the steps, 2 runs (75 atoms): 650 to 1,217 s each on 16 vCPUs (AMD EPYC).", "rev-vdW-DF2 relaxation of a slab in our DFT code (64 atoms): 33 s on 16 vCPUs (AMD EPYC).", "rev-vdW-DF2 single point on a slab in our DFT code, with a search for lower electronic states, 3 runs (64 to 75 atoms): 22 to 555 s each on 16 vCPUs (AMD EPYC).", "r²SCAN+rVV10 single point on a slab in our DFT code, with a search for lower electronic states, 2 runs (64 to 75 atoms): 210 to 475 s each on 16 vCPUs (AMD EPYC, Intel Xeon).", "optB88-vdW single point on a slab in our DFT code, with a search for lower electronic states, 2 runs (64 to 75 atoms): 64 to 73 s each on 16 vCPUs (AMD EPYC, Intel Xeon).", "RPBE single point on a slab in our DFT code, with a search for lower electronic states, 2 runs (64 to 75 atoms): 50 s each on 16 vCPUs (AMD EPYC).", "searches for saddles and their ends with a learned potential, and not DFT (75 atoms): 21 s on one shared H100.", "rev-vdW-DF2 force constants of an adsorbate by finite differences in our DFT code, 2 runs (75 atoms): 382 to 532 s each on 16 vCPUs (AMD EPYC)."]}